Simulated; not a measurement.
{"formula": "ZnMoF6", "space_group": "R-3", "property": "lattice thermal conductivity", "of": {"temperature_K": 600}, "method": {"name": "the phonons' Boltzmann equation with three-phonon, four-phonon and isotope scattering but none by spins, and wave-like tunnelling between branches, on forces from r²SCAN+U", "program": "The DFT code, phono3py 4.13 and FourPhonon 1.3, with our own scripts for the force constants", "known_error": "Our test against measurement left out runs that failed such a check."}, "notes": ["The crystal is taken as perfectly ordered, and any mixing of its elements on one kind of site, as in a solid solution, would usually lower the conductivity, and greatly if their masses differ widely.", "The forces are those of the ferromagnetic state that was calculated, at 0 K. Heat that the spins carry is left out, and so is their scattering of phonons. That scattering would lower the lattice's part, above all where the spins are disordered. In our test at 300 K, MnF₂, MnO and MnTe, and NiO and Fe₂O₃ with a U, came out at 0.7 to 1.4 times their measured conductivities, but Cr₂O₃ at 3.4 times.", "Wavevectors q are in the reciprocal axes of the conventional cell.", "The remaining notes are on the crystal's structure and ground state.", "The gap in r²SCAN+U may be too narrow, but a U on Mo or W can also open a gap in a crystal that is really a metal.", "r²SCAN+U can choose the wrong magnetic order, or give one to a crystal that really has none."], "caution": "Some of these results are doubtful; see the notes after them.", "structure": {"cell": {"a": 5.077, "c": 14.115}, "sites": [["Zn", "3a", 0, 0, 0], ["Mo", "3b", 0, 0, 0.5], ["F", "18f", 0.0075, 0.3733, 0.2498]], "relaxed_in": "r²SCAN+U (U = 2.7 eV on Mo)", "starting_structure": "a calculated one from the Materials Project"}, "values": {"conductivity_W_per_m_K": null}, "ground_state": {"method": "r²SCAN+U", "program": "dft", "energy_above_hull_meV_per_atom": 0, "magnetic_order": "ferromagnetic", "kind_of_order_is_decided_in_this_method": false}, "notes_on_the_results": {"notes": ["The conductivity isn't settled, since the fitted force constants miss the cubic forces by 32.9%, where the limit is 25%. That is a failure of the fit, which in a magnet or a metal can come of the electrons changing their state as the atoms move.", "In displacements as large as thermal motion's at 600 K the cubic forces are 32.3% of the harmonic ones, and we trust force constants of the lattice at rest only up to 30%. Its phonons' widths are on average 15.9% of their frequencies, counting none as over 100%, where we trust this perturbation theory only up to 8%. The solution itself came to 1.94 W/(m K), as a mean over directions. That and the figures below may be far off, and count as no values. In our tests, crystals that were too anharmonic mostly came out at 0.4 to 0.9 times their measured conductivities, but CuI at 4 times. The force constants were fitted to the forces in 170 randomly displaced supercells, with Born charges found by perturbation theory with PBEsol+U, on the crystal as relaxed in that, with a U of 4.38 eV on Mo.", "By direction, the solution came to 1.74 W/(m K) in the plane of a and b, and 2.32 along c.", "The heat capacity is 3.02 MJ/(m³ K). In displacements as large as classical thermal motion's, the cubic forces are 32% of the harmonic ones. The strongest bonds set that figure, which says little of a loosely held atom. Over all the modes, most of which carry little heat, the phonons' widths are on average 15.9% of their frequencies. Four-phonon collisions make 20% of the scattering of those that carry the heat.", "Half of the heat is carried by phonons below 62 cm⁻¹, and nine tenths below 255, in a spectrum that reaches 665. Half is carried by free paths of over 3.3 nm, in modes that hold 2.5% of the heat capacity. Half is carried by phonons that are faster than 2.8 km/s, and half by those that live longer than 1.2 ps. These medians follow whichever modes still carry the heat, so more scattering can raise them.", "By frequency, in steps of 50 cm⁻¹ from zero, the shares of the heat are 38, 39, 7, 3, 2, 3, 1, 1 and 1%, with 4% above 450. By branch, counted from the lowest at each wavevector, the first 6 carry 28, 30, 19, 2, 2 and 2%, and the other 18 together 16%.", "These are the 8 modes with the largest shares of the heat on this mesh of 1,089 wavevectors, each with its number of equivalent wavevectors, its frequency, speed and lifetime, and their joint share: branch 2 at q = (1/11, 0, 0), ×6, 17 cm⁻¹, 3.4 km/s, 15 ps, 5.2%; branch 3 at q = (1/11, 0, 0), ×6, 26 cm⁻¹, 4.4 km/s, 4.8 ps, 2.8%; branch 1 at q = (1/11, 0, 0), ×6, 17 cm⁻¹, 2.9 km/s, 9.0 ps, 2.2%; branch 2 at q = (0, 1/11, 1/3), ×6, 23 cm⁻¹, 2.8 km/s, 7.3 ps, 1.7%; branch 3 at q = (0, 0, 1/3), ×2, 35 cm⁻¹, 4.4 km/s, 6.6 ps, 1.7%; branch 3 at q = (1/11, 0, 1/3), ×6, 43 cm⁻¹, 4.0 km/s, 3.1 ps, 1.5%; branch 2 at q = (2/11, 0, 0), ×6, 34 cm⁻¹, 3.6 km/s, 4.6 ps, 1.3%; branch 2 at q = (1/11, 1/11, 1/3), ×6, 35 cm⁻¹, 3.4 km/s, 4.4 ps, 1.2%. The modes nearest Γ also stand for the longer waves that the mesh misses, so their shares, and those of the lowest frequencies, depend on the mesh. The four-phonon rates are sampled at random, so the lifetime and share of a mode that is scattered mostly that way can be far off.", "It would be 17% higher without four-phonon scattering, the same with one isotope of each element, and the same by relaxation times, which treat every collision as resisting the flow. Tunnelling between modes gives 38% of it, or 0.73 W/(m K), which is left out of the shares of the heat above. Our own correction for the longest sound waves, which phono3py's mesh samples poorly, gives 5% of the conductivity. In grains of 100 nm, whose walls scatter every phonon, it is 1.85 W/(m K), or 95% as much. That includes 0.73 W/(m K) of tunnelling, which was calculated again with the walls' scattering added to the modes' widths. Of the heat in those grains, tunnelling aside, half is carried below 65 cm⁻¹ and nine tenths below 265, and the lowest three branches carry 76%. With tunnelling, the conductivity within such a grain is 1.68 W/(m K) along a, 1.68 along b and 2.19 along c. Tunnelling isn't calculated again for the mean values without four-phonon scattering and with one isotope of each element, but is held at 0.73 W/(m K).", "By the fitted force constants, the lowest optical mode at Γ is 118 cm⁻¹, with 100% of its kinetic energy on F; and the lowest mode of the waves that double the cell, at q = (0, 1/2, 1), is 56 cm⁻¹, with 39% of its kinetic energy on Mo, 31% on F and 30% on Zn. A mode can be low because its atoms are heavy, so these shares needn't show which atom is held most loosely.", "At 600 K its phonons are strongly damped. Heat then also shifts their frequencies, which is left out, and can change the value by a third or more.", "A separate calculation of its harmonic spectrum, by frozen waves, found no imaginary mode at its own wavevectors.", "The remaining notes are on the crystal's structure and ground state.", "The magnetic order is undecided, since the lowest states are too close to rank with confidence.", "The gap depends on the order: in r²SCAN+U and on the same k-points, another state, with opposed spins and no net moment, has a gap that is 0.05 eV wider."]}, "run_times": {"this_property": ["Drawing of randomly displaced supercells: 1 s on 4 vCPUs (AMD EPYC).", "r²SCAN+U single point, 158 runs (spin-polarised): from 17 s (24 atoms, 24 k-points) to 2.3 min (40 atoms, 50 k-points) on 16 vCPUs (AMD EPYC), summing to 1.7 h.", "r²SCAN+U single point, 16 runs (24 atoms, 18 k-points, spin-polarised): 32 s to 1.9 min each on 4 vCPUs (AMD EPYC), summing to 14 min.", "PBEsol+U single point, 5 runs (8 atoms, spin-polarised): from 4 s (4×4×4 k-mesh, light settings) to 10 s (7×7×7 k-mesh) on 4 vCPUs (AMD EPYC), summing to 32 s.", "PBEsol+U search for the lowest filling of the orbitals, 2 runs (8 atoms, 25 k-points, spin-polarised, light settings): 2 to 11 s each on 4 vCPUs (AMD EPYC).", "PBEsol+U relaxation (8 atoms, 98 k-points, spin-polarised, 7 steps): 13 s on 4 vCPUs (AMD EPYC).", "PBEsol+U single point with band energies, 2 runs (8 atoms, 7×7×7 k-mesh, spin-polarised): 9 s (bands at 33 k-points) and 12 s (bands at 93 k-points) on 4 vCPUs (AMD EPYC).", "PBEsol+U DFPT permittivity and Born charges with their ground state (8 atoms, 162 k-points, further k-points of its own for the field's response, spin-polarised): 18 s on 16 vCPUs (AMD EPYC).", "phono3py and FourPhonon, phonon Boltzmann transport with three-phonon scattering and randomly sampled four-phonon processes, after a fit of force constants to given forces (8 atoms, 1,089 three-phonon q-points): 3.9 min on 16 vCPUs (AMD EPYC).", "Together these used 30 vCPU-hours."]}}